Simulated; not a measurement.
{"formula": "La2YPd4Sn3", "space_group": "P-4m2", "property": "relaxed structure and formation energy", "method": {"name": "r²SCAN", "program": "dft", "known_error": "On alloys and other crystals with few anions or none in our tests, it missed measured formation enthalpies by 0.05 eV per atom and volumes by 1.5% on average. Its competing phases and elements may have used any of our builds. Put on one zero, their energies agreed within 0.13 meV per atom in nine of ten, but about one magnetic run in fifty ended in another state."}, "notes": ["A learned potential took the relaxation's first steps, and DFT finished it. No distortion of lower symmetry was looked for, except any that an order of spins or orbitals brings, so the crystal may be unstable against one.", "The values with spin–orbit coupling rest on a further run, with no atom moved. All the others leave it out.", "The hull is built from a list of measured and predicted phases of these elements, in the same method. Most of those were relaxed by a learned potential and then loosely by DFT, which in a few left the potential's cell as it was.", "In our tests the cohesive energies of 22 transition metals missed by 0.4 eV per atom on average, and a compound carries its elements' errors in proportion.", "The states at the Fermi level are averaged over about 0.1 eV.", "A label such as Pd1 counts that element's sites, in the structure's order.", "Our list of phases has no other structure of this formula, so none was compared.", "r²SCAN puts grey tin, the reference for Sn, about 0.1 eV per atom too far below white tin, the metal (against the real difference in Mehl et al., arXiv:2010.07168). So a metal's formation energy can be about 0.1 eV too high for each Sn atom, as our fit to measured intermetallics also finds, with a wide scatter. That changes its energy above the hull only where elemental Sn is a competing phase."], "structure": {"cell": {"a": 4.617, "c": 11.074}, "sites": [["La", "2g", 0, 0.5, 0.277], ["Y", "1a", 0, 0, 0], ["Pd", "1c", 0.5, 0.5, 0.5], ["Pd", "1d", 0, 0, 0.5], ["Pd", "2g", 0, 0.5, 0.8576], ["Sn", "1b", 0.5, 0.5, 0], ["Sn", "2g", 0, 0.5, 0.6228]], "relaxed_in": "r²SCAN", "before_relaxation": {"source": "a calculated one from the Alexandria database", "space_group": "P-4m2", "cell": {"a": 4.633, "c": 11.145}, "sites": [["La", "2g", 0, 0.5, 0.2755], ["Y", "1a", 0, 0, 0], ["Pd", "1c", 0.5, 0.5, 0.5], ["Pd", "1d", 0, 0, 0.5], ["Pd", "2g", 0, 0.5, 0.8569], ["Sn", "1b", 0.5, 0.5, 0], ["Sn", "2g", 0, 0.5, 0.6229]]}}, "values": {"formation_energy_eV_per_atom": -0.891, "energy_above_hull_meV_per_atom": 65, "cohesive_energy_eV_per_atom": 4.71, "band_gap_eV": 0.0, "states_at_fermi_level_per_eV_per_atom": 0.73, "unenhanced_sommerfeld_coefficient_mJ_per_K2_per_mol_of_atoms": 1.73, "density_g_per_cm3": 8.08, "volume_Å3_per_atom": 23.61, "magnetic_order": "none", "formation_energy_with_spin_orbit_eV_per_atom": -0.889, "band_gap_with_spin_orbit_eV": 0.0, "states_at_fermi_level_with_spin_orbit_per_eV_per_atom": 0.73, "dimensions_of_bonding": 3, "is_polar": false, "nearest_neighbours_Å": {"Pd–Sn": 2.6, "Y–Pd": 2.8, "La–Pd": 3.38}, "neighbours": {"La": "8 Pd (4 at 3.38 and 4 at 3.59 Å), 7 Sn (4 at 3.45, 1 at 3.83 and 2 at 3.84 Å) and 2 Y at 3.84 Å", "Y": "4 Pd at 2.80 Å, 4 Sn at 3.26 Å and 4 La at 3.84 Å [distorted cuboctahedron]", "Pd1 and Pd2": "4 Sn at 2.68 Å, 4 Pd at 3.26 Å and 4 La at 3.38 Å", "Pd3": "3 Sn (1 at 2.60 and 2 at 2.80 Å), 2 Y at 2.80 Å and 4 La at 3.59 Å", "Sn1": "4 Pd at 2.80 Å, 4 Y at 3.26 Å and 4 La at 3.84 Å [distorted cuboctahedron]", "Sn2": "5 Pd (1 at 2.60 and 4 at 2.68 Å) and 4 La at 3.45 Å [1 more La at 3.83 Å]"}, "lowest_mixture_of_other_formulas": [{"formula": "LaPdSn", "space_group": "P-62m", "share_of_atoms": 0.6, "formation_energy_eV_per_atom": -0.985, "structure_is_from": "the Materials Project"}, {"formula": "YPd2Sn", "space_group": "P6_3/mmc", "share_of_atoms": 0.4, "formation_energy_eV_per_atom": -0.913, "structure_is_by_analogy": true}], "energy_above_that_mixture_meV_per_atom": 65}, "notes_on_the_results": {"notes": ["The formation energy is relative to double hcp La, hcp Y (ferromagnetic in r²SCAN, unlike the real metal; the moments lower that metal by about 40 meV per Y atom), fcc Pd (ferromagnetic in r²SCAN, unlike the real metal; the moments lower that metal by about 10 meV per Pd atom) and grey Sn.", "The YPd₂Sn in the mixture lies 28 meV per atom below a measured form, which is in space group Fm-3m (COD 1523938).", "No lower state came from starting with parallel or opposed spins."]}, "run_times": {"relaxation_and_ground_state": ["The learned potential PET-MAD, first guess at the structure, which DFT may not use (10 atoms): 14 s on 4 vCPUs (AMD EPYC).", "r²SCAN single point, 9 runs: from 12 s (10 atoms, 128 k-points, light settings) to 77 s (20 atoms, 64 k-points, spin-polarised, light settings) on 4 vCPUs, summing to 5.0 min.", "r²SCAN single point, 2 runs (20 atoms, 64 k-points, spin-polarised, light settings): 23 to 26 s each on 16 vCPUs (AMD EPYC).", "r²SCAN relaxation (10 atoms, 192 k-points, 6 steps): 16 s on 16 vCPUs (AMD EPYC).", "r²SCAN single point with band energies (10 atoms, 196 k-points, bands at 111 k-points): 20 s on 16 vCPUs (AMD EPYC).", "r²SCAN single point with density of states (10 atoms, 147 k-points, 1,176-point k-mesh for the density of states): 17 s on 16 vCPUs (AMD EPYC).", "r²SCAN+SOC single point with density of states (10 atoms, 147 k-points, 1,176-point k-mesh for the density of states): 65 s on 16 vCPUs (AMD EPYC).", "Together these used 65 vCPU-minutes."]}}